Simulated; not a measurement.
{"formula": "Ni3Ge2", "space_group": "Pmma", "property": "surface energy and work function", "of": {"face": "(1 0 1)", "terminations": ["half a plane of Ge, with 2 Ni at 0.28 Å beneath it as cut", "half a plane of Ge, with Ge at 1.23 Å and Ni at 1.39 Å beneath it as cut"]}, "method": {"name": "r²SCAN on a slab", "program": "dft", "known_error": "In our r²SCAN tests, work functions were 0.2 eV too low on average and up to 0.7 (37 faces of 16 crystals), and five elements' mean surface energies within 21% of measurement; compounds' are untested."}, "notes": ["The slab has no spin, so any moment that Ni would take up at the face is left out.", "The surface stress is rough: in our test on one face of a metal, it went from 0.8 to 1.9 N/m with the mesh and the thickness.", "The cut leaves half of one plane on each side, and a face that ends in a whole plane can have very different values.", "The cut breaks 30.2 Ni–Ge (2.34 to 2.77 Å) and 15.9 Ni–Ni (2.47 to 2.53 Å) bonds per nm², for the two new faces together.", "The slab's two sides differ, so its energy and stress are their means, and any pair of numbers is in the order of the terminations.", "The slab is bare and stoichiometric. A learned potential (PET-OMat) chose its cut and starting positions, from which r²SCAN relaxed it, with its middle held. A reconstruction may have been missed, and no other thickness was tried."], "caution": "The crystal's structure or ground state is in some doubt; see the notes after the results.", "values": {"mean_surface_energy_J_per_m2": 1.71, "work_function_eV": [4.48, 4.7], "mean_tensile_surface_stress_averaged_over_directions_N_per_m": 1.3, "outer_atoms_move_out_from_slab_middle_A": [{"Ge": -0.01}, {"Ge": -0.12}]}, "structure": {"cell": {"a": 4.941, "b": 3.787, "c": 6.688}, "sites": [["Ni", "2a", 0, 0, 0], ["Ni", "2d", 0, 0.5, 0.5], ["Ni", "2e", 0.25, 0, 0.3291], ["Ge", "2e", 0.25, 0, 0.6796], ["Ge", "2f", 0.25, 0.5, 0.129]], "relaxed_in": "r²SCAN", "starting_structure": "a calculated one from the Open Quantum Materials Database", "slab": {"atoms": 60, "thickness_A": 11.9, "surface_cell": {"a": 3.79, "b": 16.63, "gamma": 90.0}}}, "ground_state": {"method": "r²SCAN", "program": "dft", "energy_above_hull_meV_per_atom": 10, "magnetic_order": "none"}, "notes_on_the_results": {"notes": ["Another cut of this face gives 1.67 J/m², as the mean of its two sides.", "The remaining notes are on the crystal's structure and ground state.", "The crystal lies 10 meV per atom above another structure of this formula, one built by analogy with a form of Ni₃Sn₂, in space group Pnma."]}, "run_times": {"this_property": ["The learned potential PET-OMat, first guess at the structure, which DFT may not use (10 atoms): 8 s on 4 vCPUs (AMD EPYC).", "The learned potential PET-OMat, screening and relaxations of candidate slabs, 4 runs (at most 112 atoms): from 45 s (1 face) to 5.4 min (14 faces) on 16 vCPUs, summing to 8.1 min.", "r²SCAN relaxation in a fixed cell, 5 runs (cell with vacuum): from 31 s (20 atoms, 80 k-points, 4 steps) to 3.6 min (60 atoms, 30 k-points, 5 steps) on 16 vCPUs (Intel Xeon), summing to 9.9 min.", "r²SCAN single point, 10 runs: from 14 s (10 atoms, 1,785 k-points) to 4.6 min (60 atoms, 60 k-points, cell with vacuum) on 16 vCPUs, summing to 12 min.", "Together these used 8.1 vCPU-hours.", "These runs were for 5 cuts of its faces together."]}}